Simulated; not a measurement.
{"formula": "EuPt4B", "space_group": "P6/mmm", "property": "relaxed structure and formation energy", "method": {"name": "r²SCAN", "program": "our DFT code", "known_error": "On alloys and other crystals with few anions or none in our tests, it missed measured formation enthalpies by 0.05 eV per atom and volumes by 1.5% on average."}, "notes": ["A learned potential took the relaxation's first steps, and DFT finished it. No distortion of lower symmetry was looked for, except any that an order of spins or orbitals brings, so the crystal may be unstable against one.", "The values with spin–orbit coupling rest on a further run, with no atom moved and the spins started along c. All the others leave it out. In our tests on six compounds, our DFT code and VASP differed by 0.01 eV per atom on average in the coupling's effect on the formation energy.", "The hull is built from a list of measured and predicted phases of these elements, in the same method. Most of those were relaxed by a learned potential and then loosely by DFT, which in a few left the potential's cell as it was.", "In our tests the cohesive energies of 22 transition metals missed by 0.4 eV per atom on average, and a compound carries its elements' errors in proportion.", "The states at the Fermi level are averaged over about 0.1 eV.", "A label such as Eu1 counts that element's sites, in the structure's order.", "Our list of phases has no other structure of this formula, so none was compared.", "r²SCAN puts Eu's filled 4f levels too high, which narrows the gap of a compound of divalent Eu or closes it, and its volume can be 5% too small. It also binds trivalent Eu too weakly, by about 0.6 eV for each Eu atom beyond its usual error, in our test against measurement.", "r²SCAN can choose the wrong magnetic order in a metal."], "caution": "Some of these results are doubtful; see the notes after them.", "values": {"formation_energy_eV_per_atom": -0.763, "energy_above_hull_meV_per_atom": 0, "cohesive_energy_eV_per_atom": 5.95, "band_gap_eV": 0.0, "states_at_fermi_level_per_eV_per_atom": 0.98, "unenhanced_sommerfeld_coefficient_mJ_per_K2_per_mol_of_atoms": 2.31, "density_g_per_cm3": 15.83, "volume_Å3_per_atom": 16.49, "magnetic_order": "ferromagnetic", "kind_of_order_is_decided_in_this_method": false, "net_moment_μB_per_formula_unit": 6.69, "formation_energy_with_spin_orbit_eV_per_atom": -0.74, "band_gap_with_spin_orbit_eV": 0.0, "states_at_fermi_level_with_spin_orbit_per_eV_per_atom": 0.98, "dimensions_of_bonding": 3, "is_polar": false, "nearest_neighbours_Å": {"Pt–B": 2.19, "Pt–Pt": 2.75, "Eu–Pt": 3.13}, "neighbours": {"Eu1": "18 Pt (6 at 3.17 and 12 at 3.57 Å) and 2 Eu at 3.79 Å", "Eu2": "12 Pt at 3.13 Å, 6 B at 3.17 Å and 2 Eu at 3.79 Å", "Pt1": "9 Pt (6 at 2.78 and 3 at 3.17 Å) and 3 Eu at 3.17 Å", "Pt2": "2 B at 2.19 Å (93° apart), 7 Pt (4 at 2.75, 2 at 2.78 and 1 at 3.02 Å) and 4 Eu (2 at 3.13 and 2 at 3.57 Å)", "B": "6 Pt at 2.19 Å and 3 Eu at 3.17 Å"}, "lowest_mixture_of_other_formulas": [{"formula": "EuPt6B2", "space_group": "P6/mmm", "share_of_atoms": 0.75, "formation_energy_eV_per_atom": -0.662, "structure_is_by_analogy": true}, {"formula": "EuPt2", "space_group": "Fd-3m", "share_of_atoms": 0.25, "formation_energy_eV_per_atom": -1.059, "structure_is_from": "the Materials Project"}], "energy_above_that_mixture_meV_per_atom": -2}, "measured": ["Measured at an unlisted temperature: a = 5.617 Å and c = 7.440 Å (Salamakha et al., Inorganic Chemistry, 2013; COD 4334422). The relaxed volume is 2.7% smaller. In the measured cell, the relaxed fractional coordinates put every atom within 0.04 Å of its measured place.", "Measured: volume 16.94 Å³/atom (293 K, diffraction)."], "structure": {"cell": {"a": 5.49, "c": 7.579}, "sites": [["Eu", "1a", 0, 0, 0], ["Eu", "1b", 0, 0, 0.5], ["Pt", "2c", "1/3", "2/3", 0], ["Pt", "6i", 0.5, 0, 0.301], ["B", "2d", "1/3", "2/3", 0.5]], "relaxed_in": "r²SCAN", "before_relaxation": {"source": "a measured one from the Crystallography Open Database", "space_group": "P6/mmm", "cell": {"a": 5.617, "c": 7.44}, "sites": [["Eu", "1a", 0, 0, 0], ["Eu", "1b", 0, 0, 0.5], ["Pt", "2c", "1/3", "2/3", 0], ["Pt", "6i", 0.5, 0, 0.3051], ["B", "2d", "1/3", "2/3", 0.5]]}}, "notes_on_the_results": {"notes": ["The formation energy is relative to distorted bcc Eu (antiferromagnetic in r²SCAN), fcc Pt and α-rhombohedral B.", "The relaxed crystal is itself among the listed phases, one from the Materials Project, and the Materials Project or the COD lists a sample in its space group.", "The magnetic order is undecided, since the lowest states are too close to rank with confidence."]}, "run_times": {"relaxation_and_ground_state": ["Our DFT code, r²SCAN single point, 4 runs (12 atoms, spin-polarised): from 46 s (75 k-points) to 93 s (288 k-points, light settings) on 4 vCPUs (AMD EPYC), summing to 4.1 min.", "Our DFT code, r²SCAN single point, 8 runs (spin-polarised): from 42 s (12 atoms, 567 k-points) to 13 min (24 atoms, 432 k-points) on 16 vCPUs (AMD EPYC), summing to 22 min.", "Our DFT code, r²SCAN single point, 2 runs (spin-polarised): 16 min (48 atoms, 216 k-points) and 44 min (24 atoms, 432 k-points) on 32 vCPUs.", "Our DFT code, r²SCAN relaxation, 3 runs (12 atoms, spin-polarised): from 55 s (245 k-points, 4 steps) to 2.5 min (864 k-points, 5 steps) on 16 vCPUs (AMD EPYC), summing to 5.1 min.", "Our DFT code, r²SCAN single point, with its SCF unconverged (24 atoms, 432 k-points, spin-polarised): 21 min on 16 vCPUs (AMD EPYC).", "Our DFT code, r²SCAN single point with band energies (12 atoms, 864 k-points, bands at 109 k-points, spin-polarised): 82 s on 16 vCPUs (AMD EPYC).", "Our DFT code, r²SCAN single point with density of states (12 atoms, 108 k-points, 864-point k-mesh for the density of states, spin-polarised): 32 s on 16 vCPUs (AMD EPYC).", "Our DFT code, r²SCAN+SOC single point with density of states (12 atoms, 108 k-points, 864-point k-mesh for the density of states): 2.7 min on 16 vCPUs (AMD EPYC).", "Together these used 46 vCPU-hours."]}}